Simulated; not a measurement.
{"formula": "V4AuSiC2", "space_group": "P-6m2", "property": "orbital make-up of the electronic states", "method": {"name": "r²SCAN, with Löwdin's projections of the states", "program": "our DFT code", "known_error": "In our tests on 61 crystals, our DFT code and VASP agreed within 0.05 eV on a centre and 1 point on a share nine times in ten, but another choice of orbitals often changes a share by 10 to 60% of itself, and typically moves a centre by 0.1 eV, or by 0.3 for an early metal's d and 0.7 for a metal's p."}, "notes": ["Our DFT code projects the states on free atoms' orbitals, made orthogonal by Löwdin's method, and our own script averages over energy, so counts and shares are approximate.", "A shell's centre is the mean energy of the middle 80% of its filled states, over all its element's atoms, and its marks are the means around their 10% and 90% points. Its count includes its share of the bonds, so a formally empty shell has one too.", "Energies are from the Fermi level, and states are counted down to −12 eV, or −17 for V 3d, Si 3p and C 2p. A shell may have gaps between its marks, so its centre is a mean and needn't be a level. Weight in a distant band can pull a mark far out, and the centre too.", "Densities of states are of both spins, and are converged to about 5%, except beside narrow peaks and in dips. Those at the Fermi level are averaged over about 0.1 eV, so beside a steep edge they take in its tail.", "The rest of the states lies in shells that aren't named, such as most elements' outer s, or in no orbital, as between the atoms. Most metals' empty p shells aren't projected on, so their neighbours' counts and shares take in part of that weight.", "These states are calculated without spin–orbit coupling, which would split Au 5d."], "values": {"filled_shells": {"V 3d": {"electrons_per_atom": 3.9, "centre_eV": -2.81, "lower_mark_eV": -6.8, "upper_mark_eV": -0.5}, "Au 5d": {"electrons_per_atom": 9.6, "centre_eV": -5.07, "lower_mark_eV": -6.5, "upper_mark_eV": -3.2}, "Si 3p": {"electrons_per_atom": 2.9, "centre_eV": -4.09, "lower_mark_eV": null, "upper_mark_eV": -1.8}, "C 2p": {"electrons_per_atom": 3.3, "centre_eV": -4.75, "lower_mark_eV": -6.4, "upper_mark_eV": -3.6}}, "states_at_the_fermi_level_per_eV_per_atom": 0.6, "mean_states_per_eV_per_atom_in_ranges_from_the_fermi_level": {"−1.5 to 0 eV": 0.55, "−0.3 to 0 eV": 0.48, "0 to 0.3 eV": 0.87, "0 to 1.5 eV": 0.96}, "shares_at_the_fermi_level_percent": {"V 3d": 81, "Si 3p": 6, "Au 5d": 4, "C 2p": 3, "the rest": 6}, "states_at_the_fermi_level_per_eV_per_atom_of_its_element": {"V 3d": 0.97, "Au 5d": 0.21, "Si 3p": 0.29, "C 2p": 0.064}}, "structure": {"cell": {"a": 2.946, "c": 12.585}, "sites": [["V", "2g", 0, 0, 0.3493], ["V", "2h", "1/3", "2/3", 0.1781], ["Au", "1a", 0, 0, 0], ["Si", "1d", "1/3", "2/3", 0.5], ["C", "2i", "2/3", "1/3", 0.2607]], "relaxed_in": "r²SCAN", "starting_structure": "a calculated one from the Open Quantum Materials Database"}, "ground_state": {"method": "r²SCAN", "program": "our DFT code", "energy_above_hull_meV_per_atom": 83, "magnetic_order": "none"}, "notes_on_the_results": {"notes": ["Part of Si 3p lies far down, among the s bands, which pull its lower mark down to −8.5 eV, so that isn't given as a value.", "Within 1.5 eV of the Fermi level the density of states, per eV and atom and averaged over about 0.1 eV, is highest (1.67) at +1.45 eV. Within 1.5 eV of the Fermi level it is lowest (0.39) at −0.65 eV."]}, "run_times": {"this_property": ["Our DFT code, r²SCAN single point with density of states (8 atoms, 588 k-points, 4,056-point k-mesh for the density of states): 37 s on 4 vCPUs (AMD EPYC)."]}}